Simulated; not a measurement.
{"formula": "Zr2TiN3", "space_group": "I4/mmm", "property": "plasma frequency and Fermi velocity", "method": {"name": "r²SCAN", "program": "The DFT code and BoltzTraP2 26.3.1", "known_error": "In our tests on 28 metals, its plasma frequencies missed the measured ones by 13% in the median and were mostly too high, most of all in the magnets Fe and FeSn, at 1.7 and 2.6 times the measured."}, "notes": ["BoltzTraP2 interpolated the bands from 264 irreducible k-points. The sums over the Fermi surface are at 300 K, without spin–orbit coupling. The plasma frequency is Drude's, unscreened. All electrons are taken to have one mean free path λ, which isn't calculated. Correlations that make electrons heavier are left out."], "values": {"plasma_frequency_eV": 6.84, "rms_fermi_velocity_1e5_m_per_s": 7.29, "resistivity_times_mean_free_path_1e-16_ohm_m2": 8.06, "lowest_plasma_frequency_eV": 4.59, "highest_plasma_frequency_eV": 7.72, "resistivity_times_mean_free_path_along_best_axis_1e-16_ohm_m2": 6.6, "resistivity_times_mean_free_path_along_worst_axis_1e-16_ohm_m2": 14.5}, "structure": {"cell": {"a": 3.178, "c": 13.478}, "sites": [["Zr", "4e", 0, 0, 0.3395], ["Ti", "2a", 0, 0, 0], ["N", "2b", 0, 0, 0.5], ["N", "4e", 0, 0, 0.1645]], "relaxed_in": "r²SCAN", "starting_structure": "a calculated one from the Alexandria database"}, "ground_state": {"method": "r²SCAN", "program": "dft", "energy_above_hull_meV_per_atom": 64, "magnetic_order": "none"}, "notes_on_the_results": {"notes": ["The plasma frequency is 7.72 eV in the ab plane and 4.59 along c, with a root mean square of 6.84. On their own k-mesh, these sums have 0.38 states per eV and atom at the Fermi level.", "The resistivity times λ is 6.60 × 10⁻¹⁶ Ω m² in the ab plane and 14.5 along c, with a harmonic mean of 8.06."]}, "run_times": {"this_property": ["r²SCAN single point with band energies, 3 runs (6 atoms, 576 k-points): from 7 s (bands at 108 k-points) to 14 s (bands at 320 k-points) on 4 vCPUs (AMD EPYC), summing to 31 s.", "BoltzTraP2, band interpolation and Boltzmann transport, 2 runs (6 atoms, 5 bands): 9 s (108 irreducible k-points) and 13 s (264 irreducible k-points) on 4 vCPUs (AMD EPYC).", "Together these used 3.5 vCPU-minutes."]}}